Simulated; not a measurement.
{"formula": "Y5Sn", "space_group": "Cmmm", "property": "Mössbauer parameters", "of": {"nucleus": "119Sn"}, "method": {"name": "r²SCAN", "program": "dft", "known_error": "In our tests its isomer shifts missed 27 measured ones by 0.12 mm/s on average, and its splittings were typically a quarter off, and too large for tin(II)."}, "notes": ["The parameters are for atoms at rest. Velocities are for the γ ray of 23.87 keV. The splitting has the sign of eQVzz, for the excited level's tabulated quadrupole moment Q of −132 mb (Stone, IAEA, INDC(NDS)-0833, 2021).", "The hyperfine field rests on the calculated magnetic order, leaves out its orbital and dipolar parts, and isn't given as a value. At Sb in Pd₂MnSb it was 15% too large (Phys. Rev. C 13, OSTI 7362589).", "The isomer shift is against CaSnO₃ or SnO₂, from the density at the nucleus by a straight line that is fitted to the measured shifts of 27 sites. How well it ranks similar crystals hasn't been tested.", "Spin–orbit coupling is left out, which can move the gradients at and beside Sn. In our tests it moved some heavy elements' by next to nothing, and Bi's in Bi₂Se₃ by over half.", "The gradients are those of the magnetic state, whose order, uneven filling of the orbitals or slight distortion can give a site a gradient or an asymmetry that the structure's symmetry forbids.", "Where the asymmetry is near 1, the signs and Vzz's axis say little."], "caution": "The crystal's structure or ground state is in some doubt; see the notes after the results.", "values": {"sites": {"Sn": {"isomer_shift_mm_per_s": 1.65, "quadrupole_splitting_mm_per_s": 0.27, "Vzz_1e21_V_per_m2": -2.92, "asymmetry": 0.82, "Vzz_axis": "along a", "contact_hyperfine_field_T": null}}}, "structure": {"cell": {"a": 4.865, "b": 15.28, "c": 4.894}, "sites": [["Y", "2a", 0, 0, 0], ["Y", "4i", 0, 0.335, 0], ["Y", "4j", 0, 0.1578, 0.5], ["Sn", "2c", 0.5, 0, 0.5]], "relaxed_in": "r²SCAN", "starting_structure": "a calculated one from the Alexandria database"}, "ground_state": {"method": "r²SCAN", "program": "dft", "energy_above_hull_meV_per_atom": 114, "magnetic_order": "antiferromagnetic", "kind_of_order_is_decided_in_this_method": false}, "notes_on_the_results": {"notes": ["At Sn the calculation gives a contact hyperfine field of size 13.3 T.", "By Löwdin's projections, Sn's valence shell holds 1.37 s and 3.27 p electrons, of which the p orbital along the axis of Vzz holds 1.11 electrons, and the two across it 1.08 each on average. These counts move charge from anions to cations, so they compare only between sites with like neighbours, and to about 0.03 electron. In our tests an imbalance of under 0.2 electron followed the gradient poorly. In a few test crystals an s electron was worth about +3.6 mm/s of shift, and a p electron −0.4.", "The remaining notes are on the crystal's structure and ground state.", "The magnetic order is undecided, since the lowest states are too close to rank with confidence. DFT often gives a metal weak moments that the real one lacks, so this one's may not be real."]}, "run_times": {"this_property": ["r²SCAN single point with electric field gradients, 2 runs (12 atoms, spin-polarised): 51 s (270 k-points) and 89 s (486 k-points) on 16 vCPUs (AMD EPYC).", "r²SCAN single point (12 atoms, 240 k-points, spin-polarised): 60 s on 16 vCPUs (AMD EPYC).", "Together these used 53 vCPU-minutes."]}}